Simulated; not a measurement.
{"formula": "Sc3InS6", "space_group": "R3", "property": "point defect", "of": {"defect": "In vacancy"}, "method": {"name": "HSE06 supercell at one k-point, with the atoms held where r²SCAN left them after a search in PBEsol, and corrected for its size", "program": "VASP 6.6.1, with our DFT code for the band gap and the permittivities, and pydefect 0.10.1 for the correction"}, "notes": ["Charges from +3 to −3 were calculated, in a supercell of 50 atoms whose images lie 9.5 Å apart. There, at one mean-value k-point, away from Γ, VASP relaxed 48 defect structures with PBEsol, and then, with r²SCAN, the best at each charge that the defect held. A relaxation stops, often at its first step in the second functional, once it is predicted to gain under 4 meV more in the first or 8 meV in the second, and that gain is counted. One that runs out of steps may have up to 50 meV left. The size correction (after Kumagai and Oba) uses a static permittivity of 20 to 23 by axis.", "Only the nearest neighbours are listed, so longer bonds may be left out.", "The remaining notes are on the crystal's structure and ground state.", "The gap in r²SCAN is typically 20 to 30% too narrow, by our tests."], "caution": "Some of these results are doubtful; see the notes after them.", "values": {"host_band_gap_eV": 2.4, "stable_charges": null, "transition_levels": [{"charges": "+3/+1", "above_valence_band_eV": null, "below_conduction_band_eV": null}, {"charges": "+1/-3", "above_valence_band_eV": 1.03, "below_conduction_band_eV": 1.37}]}, "structure": {"cell": {"a": 6.495, "c": 17.626}, "sites": [["Sc", "3a", 0, 0, 0], ["Sc", "3a", 0, 0, 0.1958], ["Sc", "3a", 0, 0, 0.5049], ["In", "3a", 0, 0, 0.7017], ["S", "9b", 0.0015, 0.69, 0.5972], ["S", "9b", 0.0107, 0.3102, 0.0975]], "relaxed_in": "r²SCAN", "starting_structure": "a calculated one from the Alexandria database"}, "ground_state": {"method": "r²SCAN", "program": "our DFT code", "energy_above_hull_meV_per_atom": 45, "magnetic_order": "none"}, "notes_on_the_results": {"notes": ["VASP then ran HSE06 on seven of the defect's structures and on the perfect cell, with the atoms held. Those are the states that were stable in r²SCAN or might become so, and the hybrid hasn't tested any other charge. The valence-band top is the perfect cell's highest level, moved by r²SCAN's step from its k-point to the true top, and the gap of 2.4 eV is HSE06's by our DFT code.", "As the Fermi level rises through the gap, the defect's charge seems to go from +3 to +1, then −3. (+3/+1) isn't settled: at a charge of +2, its electron might trap itself in so polar a crystal, and no distortion that would trap it was calculated. Whatever that state's energy, the charges +3 and +1 cross 0.55 eV above the valence-band top and 1.85 eV below the conduction-band bottom. The charge of +1 may not be stable at all, since the state at a charge of +2 may lie lower. (+1/−3) lies 1.03 eV above the valence-band top and 1.37 eV below the conduction-band bottom. It takes more than one electron at once (negative U), and there the charge 0 lies 0.76 eV higher, −1 lies 0.03 eV higher and −2 lies 0.33 eV higher.", "Counting from the valence-band top, the study from r²SCAN's energies, in the same gap, has (+3/+1) unsettled at 0.38 eV; (+1/−3) at 0.92 eV.", "At a charge of −3, its 6 nearest S (at first 2.56 to 2.73 Å away) move about 0.1 Å outwards. At a charge of +1, one S atom nearby moves 2.3 Å, into the empty site, and then has 2 S at 2.06 to 2.11 Å. At a charge of +3, one S atom nearby moves 2.1 Å towards the site, and then has 2 S at 2.08 Å, and 5 atoms have between them formed 3 S–S bonds of 2.08 Å.", "At a charge of +3 at least one starting structure didn't settle, or rearranged the whole cell, and is left out. At a charge of −1 or above, the vacancy's holes can bond the anions around it in many ways. So further starting structures brought those anions together, or moved one towards the empty site. The most promising new structures, if any, were also relaxed in r²SCAN, and count where it finds them clearly lower. A still lower one isn't ruled out.", "The study in r²SCAN has these doubts, which the hybrid hasn't tested. With the Fermi level at the valence-band top, Sc on In's site and a distant vacancy of Sc together cost 1.1 eV less, so there this vacancy may turn into such a pair.", "HSE06 often makes so wide a gap too narrow, by a few tenths of an eV or, in the widest, by over 2 eV, so levels may lie further from one edge or both than is given, and one just inside the true gap may be missed."], "on_the_method": {"known_error": "This sort of defect wasn't checked systematically, but donors' levels deeper than 0.1 eV were 0.3 eV from measured ones on average, and anion vacancies' 0.5 eV."}}, "run_times": {"this_property": ["Our DFT code, r²SCAN single point (10 atoms, 50 k-points): 7 s on 4 vCPUs (Intel Xeon 6975P-C).", "Our DFT code, HSE06 single point with band energies (10 atoms, 50 k-points, bands at 2 k-points): 57 s on 16 vCPUs (AMD EPYC).", "Our DFT code, r²SCAN single point with band energies (10 atoms, 98 k-points, bands at 4 k-points): 12 s on 4 vCPUs (Intel Xeon Platinum 8259CL).", "Our DFT code, r²SCAN DFPT Γ-point phonons, permittivity and Born charges with their ground state (10 atoms, 81 k-points, further k-points of its own for the field's response): 5 s on one H100 GPU.", "pydefect, finite-size charge corrections, 66 runs: 2 to 5 s each on 4 vCPUs (AMD EPYC), summing to 2.9 min.", "Its runs, timed or not, include those on the perfect crystal, and the semilocal search for the defect's structures."]}}